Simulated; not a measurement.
{"formula": "Sc2Co3Ge5", "space_group": "Cmc2_1", "property": "Bader charges", "method": {"name": "r²SCAN, with Bader's analysis of the density", "program": "our DFT code", "known_error": "In our tests on over 100 crystals, our DFT code's and VASP's mean charges of an element differed by 0.01 e in the median, and by about 0.3 e at most, in perchlorates, where our DFT code's match a calculation with all the electrons."}, "notes": ["Sites are numbered by element in the order of the structure's list, and are given only where an element's atoms differ by 0.05 e or more.", "A Bader charge is not an oxidation state: in a salt it's usually smaller, and in an alloy it also counts how the atoms share the space.", "Our own script averages the atoms' charges, and gives any maximum of the density on a bond between two like atoms of a non-metal or metalloid to those atoms.", "Electrons between the atoms, as in an electride, count as an atom's unless the density has a maximum there.", "The remaining notes are on the crystal's structure and ground state.", "r²SCAN puts the magnetic metals Cr, Fe and Co too low in energy beside many of their compounds, so one that has been made can seem unstable, most of all where that element is among its competing phases."], "caution": "The crystal's structure or ground state is in some doubt; see the notes after the results.", "values": {"mean_charges_e": {"Sc": 1.55, "Co": -0.54, "Ge": -0.3}, "charges_of_unlike_sites_e": {"Co1": -0.55, "Co2": -0.42, "Co3": -0.66, "Ge1": -0.39, "Ge2": -0.21, "Ge3": -0.31, "Ge4": -0.09, "Ge5": -0.48}, "mean_basin_volumes_Å3": {"Sc": 10.6, "Co": 13.7, "Ge": 17.0}}, "structure": {"cell": {"a": 3.915, "b": 23.398, "c": 6.439}, "sites": [["Sc", "4a", 0, 0.0234, 0], ["Sc", "4a", 0, 0.3264, 0.0153], ["Co", "4a", 0, 0.1062, 0.265], ["Co", "4a", 0, 0.2797, 0.5021], ["Co", "4a", 0, 0.4476, 0.2192], ["Ge", "4a", 0, 0.0957, 0.6308], ["Ge", "4a", 0, 0.2053, 0.2181], ["Ge", "4a", 0, 0.212, 0.7902], ["Ge", "4a", 0, 0.3826, 0.5158], ["Ge", "4a", 0, 0.4536, 0.8354]], "relaxed_in": "r²SCAN", "starting_structure": "a calculated one from the Alexandria database"}, "ground_state": {"method": "r²SCAN", "program": "our DFT code", "energy_above_hull_meV_per_atom": 22, "magnetic_order": "none"}, "notes_on_the_results": {"notes": ["The remaining notes are on the crystal's structure and ground state.", "Another structure of this formula, one built by analogy with a form of Y₂Co₃Ge₅, in space group C2/c, lies 7 meV per atom below the crystal."]}, "run_times": {"this_property": ["Our DFT code, r²SCAN single point with Bader charges (20 atoms, 360 k-points): 96 s on 16 vCPUs (Intel Xeon)."]}}